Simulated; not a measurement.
{"formula": "Rb2SeOF4", "space_group": "Cmcm", "property": "refractive index and optical absorption", "method": {"name": "r²SCAN by independent particles, moved to HSE06's gap, without excitons, local fields, phonons or spin–orbit coupling", "program": "dft", "known_error": "In our tests on 54 crystals with direct gaps over 1.2 eV, it missed the refractive index measured below the gap by 3% on average, while Abbe numbers were about a quarter too high, and absorption near the edge was often only half the measured."}, "notes": ["The onsets share the error of HSE06's gap. In our tests on 19 crystals other than halides to which it gave over 6 eV, HSE06 missed the measured gap, mostly an edge of absorption, by 0.65 eV on average, and was usually too narrow.", "Coordinates of k are in the reciprocal axes of the conventional cell.", "The remaining notes are on the crystal's structure and ground state.", "The gap of a halide in r²SCAN is typically 25 to 35% too narrow, by our tests."], "structure": {"cell": {"a": 6.222, "b": 13.742, "c": 6.782}, "sites": [["Rb", "4c", 0, 0.0468, 0.25], ["Rb", "4c", 0, 0.7393, 0.25], ["Se", "4c", 0, 0.3823, 0.25], ["O", "4c", 0, 0.2651, 0.25], ["F", "16h", 0.23, 0.388, 0.0462]], "relaxed_in": "r²SCAN", "starting_structure": "a guess, made by putting other elements into another crystal's structure, and relaxing or resizing it with learned potentials"}, "values": {"refractive_index_at_long_wavelengths": 1.58, "electronic_permittivity": 2.49, "refractive_index_at_589_nm": 1.59, "refractive_index_at_589_nm_by_polarisation": {"along a": 1.62, "along b": 1.55, "along c": 1.61}, "birefringence_at_long_wavelengths": 0.065, "birefringence_at_589_nm": 0.07, "abbe_number": 48, "onset_of_direct_absorption_at_1_per_μm_eV": 6.88, "onset_above_band_gap_eV": 0.07, "onset_of_direct_absorption_at_10_per_μm_eV": 6.92, "direct_absorption_at_589_nm_per_μm": 0, "efficiency_of_an_ideal_solar_cell_0.5_μm_thick_by_direct_absorption_percent": 0.0}, "ground_state": {"method": "r²SCAN", "program": "dft", "energy_above_hull_meV_per_atom": 0, "magnetic_order": "none"}, "notes_on_the_results": {"notes": ["Every transition is moved up by 1.10 eV, which makes the least direct gap 6.87 eV, as in HSE06. The band gap in HSE06 is 6.81 eV, and without phonons nothing is absorbed between the two.", "The transition across r²SCAN's least direct gap, at a point near k = (0, 1, 0.33), is forbidden or nearly so: its Kane energy 2|p|²/m is under 0.01 eV. The first transition at that point whose mean Kane energy is 1 eV or more lies 0.06 eV higher. But absorption is strong just above that gap, so the transition across the least direct gap doesn't describe the edge.", "The polarisations' onsets lie close together: their spread, from where one reaches 1 per μm to where all do, is 0.03 eV.", "Up to 14 eV, the mean ε₂, smoothed by 0.1 eV, has 6 peaks, of which the lowest in energy and the most prominent are 5.3 at 7.4 eV, 1.6 at 8.9 eV, 3.9 at 9.9 eV and 2.9 at 12.2 eV."]}, "run_times": {"this_property": ["HSE06 single point with band energies (16 atoms, 3×3×3 k-mesh, bands at 11 k-points): 14 s on 16 vCPUs (AMD EPYC).", "r²SCAN single point with independent-particle optics (16 atoms, 72 k-points, 36-point k-mesh for the optics, 130 bands, k·p interpolation between the k-points): 62 s on 4 vCPUs (Intel Xeon).", "r²SCAN single point with independent-particle optics (16 atoms, 72 k-points, 1 k-point for the optics, 39 empty bands): 29 s on 4 vCPUs (Intel Xeon).", "Together these used 9.8 vCPU-minutes."]}}